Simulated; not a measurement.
{"formula": "Fr2AgInCl6", "space_group": "Fm-3m", "property": "electric field gradients and quadrupole couplings", "method": {"name": "r²SCAN+rVV10", "program": "dft", "known_error": "In our tests on 74 crystals, 83 quadrupole couplings of various elements lay typically 10% from the measured ones, and within 25% four times in five, though small ones can be far off."}, "notes": ["The gradients are for atoms at rest. Vzz is the tensor's principal value of largest size. A coupling is the size of eQVzz/h, for the isotope's tabulated quadrupole moment Q (Stone, IAEA, INDC(NDS)-0833, 2021).", "Spin–orbit coupling is left out, which can move the gradients at and beside In. In our tests it moved some heavy elements' by next to nothing, and Bi's in Bi₂Se₃ by over half.", "The remaining notes are on the crystal's structure and ground state.", "Nearly all the compounds of Fr from which the hull is built are copies of like elements' compounds, so a missing competing phase is likelier than usual.", "r²SCAN+rVV10 puts Cu's and Ag's filled d levels too high, so such a compound's gap is typically 1 to 2 eV too narrow, and can close."], "values": {"sites": {"Fr": {"Vzz_1e21_V_per_m2": 0.0}, "Ag": {"Vzz_1e21_V_per_m2": 0.0}, "In": {"Vzz_1e21_V_per_m2": 0.0}, "Cl": {"Vzz_1e21_V_per_m2": 14.4, "asymmetry": 0.0, "Vzz_axis": "along ⟨100⟩ (along its bonds to Ag and In)", "isotope": "35Cl", "quadrupole_coupling_size_MHz": 28.4, "highest_NQR_line_MHz": 14.2}}}, "structure": {"cell": {"a": 10.483}, "sites": [["Fr", "8c", 0.25, 0.25, 0.25], ["Ag", "4a", 0, 0, 0], ["In", "4b", 0.5, 0.5, 0.5], ["Cl", "24e", 0.2582, 0, 0]], "relaxed_in": "r²SCAN+rVV10", "starting_structure": "a guess, made by putting other elements into another crystal's structure, with its cell estimated from like compounds, by learned potentials and a fit to DFT's volumes"}, "ground_state": {"method": "r²SCAN+rVV10", "program": "dft", "energy_above_hull_meV_per_atom": 0, "magnetic_order": "none"}, "notes_on_the_results": {"notes": ["Among the atoms of Cl, Vzz lies along 3 different directions.", "By Löwdin's projections, Cl's p orbital along the axis of Vzz holds 1.70 electrons, and the two across it 1.94 each on average. These counts move charge from anions to cations, so they compare only between sites with like neighbours, and to about 0.03 electron. In our tests such counts followed large changes of a gradient, but not always those of about 10%."]}, "run_times": {"this_property": ["r²SCAN+rVV10 single point with electric field gradients (10 atoms, 5×5×5 k-mesh): 13 s on 4 vCPUs (Intel Xeon).", "r²SCAN+rVV10 single point (10 atoms, 5×5×5 k-mesh): 23 s on 4 vCPUs (Intel Xeon).", "Together these used 2.4 vCPU-minutes."]}}